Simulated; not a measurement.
{"material": "amorphous B₀.₈Ge₀.₂O₁.₆ on 4H-SiC", "family": "amorphous insulators on GaN and silicon carbide", "design": {"channel": "4H-SiC", "host": "B", "guest": "Ge", "share": 0.2, "nitrogen": 0}, "what": "one periodic stack of amorphous B₀.₈Ge₀.₂O₁.₆ and 4H-SiC(0001), with two interfaces", "formula": "B36C120Ge9H24O84Si120", "method": "Quenched from the melt with the learned potential PET-MAD, and partly relaxed in r²SCAN with the channel's inner planes held. The barriers use this stack's line-up, HSE06 edges for the channel, and dielectric-dependent PBE0 edges for the vibrating glass. The channel is two mirrored halves, whose backs are capped with hydrogen and face each other across a gap.", "check_against_measurements": {"summary": "Barriers for holes were compared with 18 photoemission values from three groups, mostly of simple oxides on GaN. A change of insulator within one group's values was 0.63 eV off, against 1.03 eV for predicting no change, but among the metal oxides alone it was hardly better than predicting no change. Barriers for electrons failed the same check (1.6 eV off, no better than no change), and oxynitrides, the interface's own dipole and the other properties are unchecked.", "properties": {"barrier for holes": {"bar": "missed, with an error in a change of 0.63 eV, where 0.5 was allowed and predicting no change gives 1.03", "least_change_taken_as_resolved": "0.65 eV"}}, "failed": {"barrier for electrons": "an error in a change of 1.63 eV, against a bar of 0.50 and 1.60 for predicting no change"}}, "known_limit": "Against 12 measured cases on GaN and SiC, ten of this method's conduction edges were within about 0.8 eV, as often high as low. MgO's was about 3 eV too low, and that of an oxide of Al and Ti 1.5 eV too high. So a change in the barrier for electrons between insulators was no better than predicting none.", "caveats": ["By our own rule, a cell is partly crystallised if its cations' strongest Bragg peak is over half a perfect crystal's. Glassy ones have 0.15 to 0.4 of it, and some lie between.", "The hybrid's gaps of these glasses can miss those of real films by about 2 eV either way. Silica's is 9.9 eV against a measured 8.9 (Afanas'ev and Stesmans, 2000), and MgO's barriers on GaN are 2.3 eV for holes and 0.1 for electrons, against a measured 1.2 and 2.8 (Supardan and colleagues, 2019)."], "quench_ps": 13.8, "partly_crystallised": false, "strongest_bragg_peak_of_the_cations": 0.182, "barriers_ev": {"electrons": 2.519, "holes": 3.791}, "r2scan_gap_at_one_k_point_ev": 2.878, "largest_force_left_ev_angstrom": 0.358, "structure_from_learned_potential": {"lattice_angstrom": [[9.228, 5.328, 0.0], [-9.228, 5.328, 0.0], [0.0, 0.0, 46.729]], "sites_fractional": [["Si", 0.9972, 0.5042, 0.588], ["Si", 0.1695, 0.8398, 0.5857], ["Si", 0.9995, 0.0049, 0.5874], ["Si", 0.1704, 0.3374, 0.5858], ["Si", 0.3303, 0.6668, 0.587], ["Si", 0.3371, 0.1709, 0.5846], ["Si", 0.4938, 0.4995, 0.5842], ["Si", 0.6651, 0.8324, 0.5854], ["Si", 0.4943, 0.0004, 0.5852], ["Si", 0.6591, 0.3326, 0.5857], ["Si", 0.8253, 0.6706, 0.5878], ["Si", 0.8276, 0.1658, 0.5875], ["C", 0.1647, 0.6686, 0.5736], ["C", 0.3322, 0.0032, 0.571], ["C", 0.1669, 0.1683, 0.5733], ["C", 0.3306, 0.5038, 0.5716], ["C", 0.4977, 0.8337, 0.5735], ["C", 0.4988, 0.3368, 0.571], ["C", 0.6621, 0.6657, 0.5719], ["C", 0.8321, 0.0018, 0.5733], ["C", 0.6633, 0.167, 0.573], ["C", 0.8292, 0.5024, 0.5748], ["C", 0.9977, 0.8351, 0.5747], ["C", 0.9984, 0.3348, 0.575], ["Si", 0.1663, 0.6666, 0.5329], ["Si", 0.3332, 0.0006, 0.5317], ["Si", 0.1665, 0.1666, 0.5326], ["Si", 0.3328, 0.501, 0.5319], ["Si", 0.4993, 0.8329, 0.5327], ["Si", 0.5, 0.3339, 0.5316], ["Si", 0.666, 0.6662, 0.5321], ["Si", 0.8333, 0.0006, 0.5328], ["Si", 0.666, 0.1664, 0.5326], ["Si", 0.8326, 0.5008, 0.5333], ["Si", 0.9994, 0.8336, 0.5332], ["Si", 0.9996, 0.3337, 0.5334], ["C", 0.1667, 0.5, 0.5192], ["C", 0.3333, 0.8333, 0.5192], ["C", 0.1667, 1.0, 0.5192], ["C", 0.3333, 0.3333, 0.5192], ["C", 0.5, 0.6667, 0.5192], ["C", 0.5, 0.1667, 0.5192], ["C", 0.6667, 0.5, 0.5192], ["C", 0.8333, 0.8333, 0.5192], ["C", 0.6667, 1.0, 0.5192], ["C", 0.8333, 0.3333, 0.5192], ["C", 0.0, 0.6667, 0.5192], ["C", 0.0, 0.1667, 0.5192], ["Si", 0.1667, 0.5, 0.4787], ["Si", 0.3333, 0.8333, 0.4787], ["Si", 0.1667, 1.0, 0.4787], ["Si", 0.3333, 0.3333, 0.4787], ["Si", 0.5, 0.6667, 0.4787], ["Si", 0.5, 0.1667, 0.4787], ["Si", 0.6667, 0.5, 0.4787], ["Si", 0.8333, 0.8333, 0.4787], ["Si", 0.6667, 1.0, 0.4787], ["Si", 0.8333, 0.3333, 0.4787], ["Si", 0.0, 0.6667, 0.4787], ["Si", 0.0, 0.1667, 0.4787], ["C", 0.1667, 0.6667, 0.4652], ["C", 0.3333, 0.0, 0.4652], ["C", 0.1667, 0.1667, 0.4652], ["C", 0.3333, 0.5, 0.4652], ["C", 0.5, 0.8333, 0.4652], ["C", 0.5, 0.3333, 0.4652], ["C", 0.6667, 0.6667, 0.4652], ["C", 0.8333, 0.0, 0.4652], ["C", 0.6667, 0.1667, 0.4652], ["C", 0.8333, 0.5, 0.4652], ["C", 0.0, 0.8333, 0.4652], ["C", 0.0, 0.3333, 0.4652], ["Si", 0.1667, 0.6667, 0.4248], ["Si", 0.3333, 0.0, 0.4248], ["Si", 0.1667, 0.1667, 0.4248], ["Si", 0.3333, 0.5, 0.4248], ["Si", 0.5, 0.8333, 0.4248], ["Si", 0.5, 0.3333, 0.4248], ["Si", 0.6667, 0.6667, 0.4248], ["Si", 0.8333, 0.0, 0.4248], ["Si", 0.6667, 0.1667, 0.4248], ["Si", 0.8333, 0.5, 0.4248], ["Si", 0.0, 0.8333, 0.4248], ["Si", 0.0, 0.3333, 0.4248], ["C", 1.0, 0.5, 0.4114], ["C", 0.1667, 0.8333, 0.4114], ["C", 0.0, 0.0, 0.4114], ["C", 0.1667, 0.3333, 0.4114], ["C", 0.3333, 0.6667, 0.4114], ["C", 0.3333, 0.1667, 0.4114], ["C", 0.5, 0.5, 0.4114], ["C", 0.6667, 0.8333, 0.4114], ["C", 0.5, 1.0, 0.4114], ["C", 0.6667, 0.3333, 0.4114], ["C", 0.8333, 0.6667, 0.4114], ["C", 0.8333, 0.1667, 0.4114], ["Si", 1.0, 0.5, 0.3709], ["Si", 0.1667, 0.8333, 0.3709], ["Si", 0.0, 0.0, 0.3709], ["Si", 0.1667, 0.3333, 0.3709], ["Si", 0.3333, 0.6667, 0.3709], ["Si", 0.3333, 0.1667, 0.3709], ["Si", 0.5, 0.5, 0.3709], ["Si", 0.6667, 0.8333, 0.3709], ["Si", 0.5, 1.0, 0.3709], ["Si", 0.6667, 0.3333, 0.3709], ["Si", 0.8333, 0.6667, 0.3709], ["Si", 0.8333, 0.1667, 0.3709], ["C", 0.1667, 0.6667, 0.3574], ["C", 0.3333, 0.0, 0.3574], ["C", 0.1667, 0.1667, 0.3574], ["C", 0.3333, 0.5, 0.3574], ["C", 0.5, 0.8333, 0.3574], ["C", 0.5, 0.3333, 0.3574], ["C", 0.6667, 0.6667, 0.3574], ["C", 0.8333, 0.0, 0.3574], ["C", 0.6667, 0.1667, 0.3574], ["C", 0.8333, 0.5, 0.3574], ["C", 0.0, 0.8333, 0.3574], ["C", 0.0, 0.3333, 0.3574], ["H", 0.1667, 0.6667, 0.3345], ["H", 0.3333, 0.0, 0.3345], ["H", 0.1667, 0.1667, 0.3345], ["H", 0.3333, 0.5, 0.3345], ["H", 0.5, 0.8333, 0.3345], ["H", 0.5, 0.3333, 0.3345], ["H", 0.6667, 0.6667, 0.3345], ["H", 0.8333, 0.0, 0.3345], ["H", 0.6667, 0.1667, 0.3345], ["H", 0.8333, 0.5, 0.3345], ["H", 0.0, 0.8333, 0.3345], ["H", 0.0, 0.3333, 0.3345], ["Si", 0.0004, 0.4986, 0.0001], ["Si", 0.1674, 0.8348, 0.0002], ["Si", 0.0008, 0.0003, 0.9995], ["Si", 0.1634, 0.3343, 0.0001], ["Si", 0.3356, 0.6669, 0.9984], ["Si", 0.3371, 0.1713, 0.0004], ["Si", 0.4998, 0.4977, 0.0002], ["Si", 0.6635, 0.8427, 0.9997], ["Si", 0.5031, 0.0041, 0.0015], ["Si", 0.6644, 0.3353, 0.0004], ["Si", 0.8355, 0.6709, 0.999], ["Si", 0.8375, 0.1728, 0.001], ["C", 0.1683, 0.6672, 0.0122], ["C", 0.3342, 0.0025, 0.013], ["C", 0.1672, 0.1681, 0.0124], ["C", 0.3335, 0.5002, 0.0124], ["C", 0.4965, 0.8337, 0.0143], ["C", 0.5009, 0.3351, 0.0156], ["C", 0.6664, 0.6714, 0.0112], ["C", 0.835, 0.0031, 0.0128], ["C", 0.6697, 0.1711, 0.0137], ["C", 0.8339, 0.5026, 0.0122], ["C", 0.0006, 0.8348, 0.014], ["C", 0.0014, 0.336, 0.0156], ["Si", 0.1672, 0.6666, 0.0533], ["Si", 0.3333, 0.0005, 0.0538], ["Si", 0.1667, 0.167, 0.0535], ["Si", 0.3332, 0.5, 0.0534], ["Si", 0.4989, 0.8327, 0.0541], ["Si", 0.5, 0.3335, 0.0547], ["Si", 0.6667, 0.6676, 0.0531], ["Si", 0.8338, 0.0005, 0.0536], ["Si", 0.6675, 0.1679, 0.054], ["Si", 0.8334, 0.5005, 0.0534], ["Si", 0.9999, 0.8334, 0.0539], ["Si", 0.0003, 0.3338, 0.0547], ["C", 0.1667, 0.5, 0.0672], ["C", 0.3333, 0.8333, 0.0672], ["C", 0.1667, 1.0, 0.0672], ["C", 0.3333, 0.3333, 0.0672], ["C", 0.5, 0.6667, 0.0672], ["C", 0.5, 0.1667, 0.0672], ["C", 0.6667, 0.5, 0.0672], ["C", 0.8333, 0.8333, 0.0672], ["C", 0.6667, 1.0, 0.0672], ["C", 0.8333, 0.3333, 0.0672], ["C", 0.0, 0.6667, 0.0672], ["C", 0.0, 0.1667, 0.0672], ["Si", 0.1667, 0.5, 0.1078], ["Si", 0.3333, 0.8333, 0.1078], ["Si", 0.1667, 1.0, 0.1078], ["Si", 0.3333, 0.3333, 0.1078], ["Si", 0.5, 0.6667, 0.1078], ["Si", 0.5, 0.1667, 0.1078], ["Si", 0.6667, 0.5, 0.1078], ["Si", 0.8333, 0.8333, 0.1078], ["Si", 0.6667, 1.0, 0.1078], ["Si", 0.8333, 0.3333, 0.1078], ["Si", 0.0, 0.6667, 0.1078], ["Si", 0.0, 0.1667, 0.1078], ["C", 0.1667, 0.6667, 0.1213], ["C", 0.3333, 0.0, 0.1213], ["C", 0.1667, 0.1667, 0.1213], ["C", 0.3333, 0.5, 0.1213], ["C", 0.5, 0.8333, 0.1213], ["C", 0.5, 0.3333, 0.1213], ["C", 0.6667, 0.6667, 0.1213], ["C", 0.8333, 0.0, 0.1213], ["C", 0.6667, 0.1667, 0.1213], ["C", 0.8333, 0.5, 0.1213], ["C", 0.0, 0.8333, 0.1213], ["C", 0.0, 0.3333, 0.1213], ["Si", 0.1667, 0.6667, 0.1617], ["Si", 0.3333, 0.0, 0.1617], ["Si", 0.1667, 0.1667, 0.1617], ["Si", 0.3333, 0.5, 0.1617], ["Si", 0.5, 0.8333, 0.1617], ["Si", 0.5, 0.3333, 0.1617], ["Si", 0.6667, 0.6667, 0.1617], ["Si", 0.8333, 0.0, 0.1617], ["Si", 0.6667, 0.1667, 0.1617], ["Si", 0.8333, 0.5, 0.1617], ["Si", 0.0, 0.8333, 0.1617], ["Si", 0.0, 0.3333, 0.1617], ["C", 1.0, 0.5, 0.175], ["C", 0.1667, 0.8333, 0.175], ["C", 0.0, 0.0, 0.175], ["C", 0.1667, 0.3333, 0.175], ["C", 0.3333, 0.6667, 0.175], ["C", 0.3333, 0.1667, 0.175], ["C", 0.5, 0.5, 0.175], ["C", 0.6667, 0.8333, 0.175], ["C", 0.5, 1.0, 0.175], ["C", 0.6667, 0.3333, 0.175], ["C", 0.8333, 0.6667, 0.175], ["C", 0.8333, 0.1667, 0.175], ["Si", 1.0, 0.5, 0.2155], ["Si", 0.1667, 0.8333, 0.2155], ["Si", 0.0, 0.0, 0.2155], ["Si", 0.1667, 0.3333, 0.2155], ["Si", 0.3333, 0.6667, 0.2155], ["Si", 0.3333, 0.1667, 0.2155], ["Si", 0.5, 0.5, 0.2155], ["Si", 0.6667, 0.8333, 0.2155], ["Si", 0.5, 1.0, 0.2155], ["Si", 0.6667, 0.3333, 0.2155], ["Si", 0.8333, 0.6667, 0.2155], ["Si", 0.8333, 0.1667, 0.2155], ["C", 0.1667, 0.6667, 0.229], ["C", 0.3333, 0.0, 0.229], ["C", 0.1667, 0.1667, 0.229], ["C", 0.3333, 0.5, 0.229], ["C", 0.5, 0.8333, 0.229], ["C", 0.5, 0.3333, 0.229], ["C", 0.6667, 0.6667, 0.229], ["C", 0.8333, 0.0, 0.229], ["C", 0.6667, 0.1667, 0.229], ["C", 0.8333, 0.5, 0.229], ["C", 0.0, 0.8333, 0.229], ["C", 0.0, 0.3333, 0.229], ["H", 0.1667, 0.6667, 0.2519], ["H", 0.3333, 0.0, 0.2519], ["H", 0.1667, 0.1667, 0.2519], ["H", 0.3333, 0.5, 0.2519], ["H", 0.5, 0.8333, 0.2519], ["H", 0.5, 0.3333, 0.2519], ["H", 0.6667, 0.6667, 0.2519], ["H", 0.8333, 0.0, 0.2519], ["H", 0.6667, 0.1667, 0.2519], ["H", 0.8333, 0.5, 0.2519], ["H", 0.0, 0.8333, 0.2519], ["H", 0.0, 0.3333, 0.2519], ["B", 0.7456, 0.9857, 0.8413], ["B", 0.9876, 0.6595, 0.7858], ["O", 0.3648, 0.8957, 0.7443], ["O", 0.2527, 0.5895, 0.6718], ["O", 0.7609, 0.864, 0.9186], ["O", 0.0738, 0.6404, 0.7662], ["O", 0.7774, 0.1091, 0.8559], ["O", 0.1807, 0.3765, 0.6998], ["O", 0.3612, 0.6238, 0.844], ["O", 0.5114, 0.8852, 0.9258], ["B", 0.0464, 0.9203, 0.8908], ["B", 0.4999, 0.3329, 0.963], ["O", 0.9057, 0.9235, 0.7943], ["B", 0.9974, 0.3328, 0.963], ["O", 0.6436, 0.4176, 0.7607], ["O", 0.0357, 0.8338, 0.9134], ["B", 0.8273, 0.1765, 0.8817], ["O", 0.3422, 0.6604, 0.9634], ["O", 0.6297, 0.314, 0.6204], ["O", 0.2502, 0.3801, 0.8838], ["O", 0.0854, 0.1184, 0.7553], ["B", 0.2595, 0.2968, 0.8625], ["O", 0.8407, 0.1051, 0.9047], ["O", 0.4436, 0.5174, 0.7887], ["O", 0.7053, 0.1367, 0.6806], ["O", 0.6338, 0.1771, 0.7284], ["O", 0.3955, 0.2458, 0.7969], ["B", 0.0261, 0.0542, 0.6505], ["O", 0.2651, 0.336, 0.8342], ["O", 0.6706, 0.818, 0.62], ["O", 0.9588, 0.3715, 0.6626], ["B", 0.4417, 0.2415, 0.6858], ["O", 0.1327, 0.0412, 0.6635], ["O", 0.8887, 0.3957, 0.7612], ["Ge", 0.7165, 0.717, 0.6999], ["O", 0.7487, 0.0032, 0.8123], ["O", 0.6305, 0.335, 0.9657], ["B", 0.8579, 0.9863, 0.9045], ["O", 0.9813, 0.2375, 0.7294], ["O", 0.7046, 0.7478, 0.664], ["O", 0.2819, 0.0444, 0.8289], ["O", 0.2038, 0.3499, 0.6204], ["B", 0.3568, 0.1074, 0.8044], ["O", 0.1301, 0.9254, 0.8681], ["O", 0.0808, 0.9944, 0.7133], ["O", 0.947, 0.0986, 0.6661], ["O", 0.0035, 0.9878, 0.9642], ["B", 0.9316, 0.4364, 0.8666], ["O", 0.5444, 0.8275, 0.7528], ["O", 0.7085, 0.857, 0.8546], ["B", 0.3045, 0.6884, 0.6504], ["O", 0.5221, 0.0108, 0.9669], ["O", 0.3661, 0.1854, 0.6192], ["O", 0.8618, 0.318, 0.8841], ["B", 0.0251, 0.5087, 0.7541], ["O", 0.7091, 0.7528, 0.7671], ["O", 0.9838, 0.6108, 0.8128], ["Ge", 0.0082, 0.8366, 0.9496], ["O", 0.7287, 0.6646, 0.8913], ["B", 0.6629, 0.8145, 0.747], ["B", 0.0915, 0.3713, 0.7213], ["B", 0.3385, 0.4233, 0.6334], ["O", 0.4976, 0.4615, 0.9655], ["O", 0.8625, 0.5072, 0.8568], ["B", 0.3246, 0.9702, 0.7618], ["O", 0.3246, 0.6551, 0.6223], ["O", 0.2631, 0.1759, 0.8696], ["O", 0.0729, 0.4912, 0.8589], ["B", 0.8383, 0.0052, 0.7919], ["Ge", 0.4088, 0.5091, 0.8254], ["O", 0.4916, 0.2099, 0.6618], ["B", 0.842, 0.7959, 0.7795], ["Ge", 0.4703, 0.3842, 0.7718], ["O", 0.5454, 0.5896, 0.7142], ["O", 0.8011, 0.6871, 0.6223], ["O", 0.3299, 0.8235, 0.6567], ["O", 0.8636, 0.713, 0.8365], ["O", 0.8671, 0.204, 0.9661], ["O", 0.856, 0.0867, 0.7679], ["B", 0.4847, 0.8908, 0.7364], ["B", 0.7269, 0.7475, 0.6357], ["O", 0.1579, 0.8351, 0.9652], ["O", 0.9754, 0.9976, 0.8899], ["B", 0.9746, 0.1456, 0.7502], ["B", 0.5671, 0.9292, 0.9526], ["B", 0.905, 0.6105, 0.8358], ["O", 0.5693, 0.539, 0.8414], ["O", 0.8053, 0.1567, 0.6218], ["B", 0.2553, 0.4661, 0.6781], ["O", 0.2026, 0.8604, 0.6202], ["O", 0.5317, 0.6377, 0.9182], ["B", 0.6335, 0.0899, 0.7061], ["O", 0.2121, 0.9924, 0.755], ["O", 0.8519, 0.6853, 0.9638], ["Ge", 0.4104, 0.696, 0.928], ["O", 0.646, 0.873, 0.9658], ["O", 0.8235, 0.439, 0.7073], ["O", 0.528, 0.3758, 0.6974], ["O", 0.1129, 0.4945, 0.7343], ["B", 0.3335, 0.8972, 0.6326], ["O", 0.9286, 0.5792, 0.666], ["O", 0.5442, 0.9459, 0.7099], ["O", 0.466, 0.987, 0.62], ["B", 0.4852, 0.4434, 0.7168], ["B", 0.6736, 0.7234, 0.9102], ["Ge", 0.2394, 0.5327, 0.8727], ["B", 0.1752, 0.0589, 0.6916], ["B", 0.866, 0.5627, 0.6925], ["O", 0.8508, 0.6728, 0.7039], ["B", 0.9568, 0.4872, 0.6507], ["O", 0.2683, 0.6341, 0.9038], ["O", 0.7409, 0.8611, 0.7214], ["O", 0.3935, 0.0256, 0.7872], ["Ge", 0.8499, 0.1853, 0.6583], ["Ge", 0.7152, 0.6948, 0.8552], ["O", 0.9988, 0.0169, 0.622], ["B", 0.2258, 0.0517, 0.8545], ["O", 0.9074, 0.7167, 0.7758], ["O", 0.3887, 0.3688, 0.7384], ["O", 0.4694, 0.4849, 0.6192], ["O", 0.3417, 0.4298, 0.6623], ["B", 0.4966, 0.2374, 0.6337], ["O", 0.3177, 0.1443, 0.6988], ["O", 0.9952, 0.5207, 0.6224], ["O", 0.3703, 0.203, 0.9657], ["B", 0.1295, 0.0355, 0.7412], ["O", 0.9984, 0.4632, 0.9654], ["O", 0.1271, 0.3322, 0.9654], ["Ge", 0.7395, 0.3562, 0.7397]]}, "structure_after_r2scan": {"lattice_angstrom": [[9.228, 5.328, 0.0], [-9.228, 5.328, 0.0], [0.0, 0.0, 46.729]], "sites_fractional": [["Si", 0.9973, 0.5002, 0.5881], ["Si", 0.1695, 0.8369, 0.5857], ["Si", 0.0005, 0.0016, 0.587], ["Si", 0.1706, 0.3345, 0.5859], ["Si", 0.3304, 0.6641, 0.5872], ["Si", 0.3373, 0.1684, 0.5846], ["Si", 0.4942, 0.4969, 0.5844], ["Si", 0.6664, 0.8297, 0.5858], ["Si", 0.4949, 0.9974, 0.5852], ["Si", 0.6599, 0.3298, 0.5859], ["Si", 0.8266, 0.6671, 0.5872], ["Si", 0.8279, 0.1617, 0.5874], ["C", 0.1644, 0.6656, 0.5738], ["C", 0.3325, 0.0009, 0.5711], ["C", 0.1673, 0.1661, 0.5732], ["C", 0.3309, 0.5016, 0.5718], ["C", 0.4988, 0.8312, 0.5738], ["C", 0.4996, 0.3347, 0.5711], ["C", 0.6623, 0.6632, 0.5719], ["C", 0.8328, 0.999, 0.5733], ["C", 0.6642, 0.1646, 0.5732], ["C", 0.83, 0.4994, 0.5748], ["C", 0.9985, 0.8325, 0.5744], ["C", 0.9984, 0.3318, 0.5752], ["Si", 0.1663, 0.666, 0.533], ["Si", 0.3332, 0.0003, 0.5318], ["Si", 0.1667, 0.1663, 0.5326], ["Si", 0.3329, 0.5007, 0.5321], ["Si", 0.4996, 0.8324, 0.5328], ["Si", 0.5002, 0.3337, 0.5317], ["Si", 0.6658, 0.6657, 0.5322], ["Si", 0.8333, 0.9999, 0.5328], ["Si", 0.6661, 0.166, 0.5327], ["Si", 0.8325, 0.5, 0.5333], ["Si", 0.9996, 0.8331, 0.5331], ["Si", 0.9997, 0.333, 0.5334], ["C", 0.1667, 0.5, 0.5192], ["C", 0.3333, 0.8333, 0.5192], ["C", 0.1667, 1.0, 0.5192], ["C", 0.3333, 0.3333, 0.5192], ["C", 0.5, 0.6667, 0.5192], ["C", 0.5, 0.1667, 0.5192], ["C", 0.6667, 0.5, 0.5192], ["C", 0.8333, 0.8333, 0.5192], ["C", 0.6667, 1.0, 0.5192], ["C", 0.8333, 0.3333, 0.5192], ["C", 0.0, 0.6667, 0.5192], ["C", 0.0, 0.1667, 0.5192], ["Si", 0.1667, 0.5, 0.4787], ["Si", 0.3333, 0.8333, 0.4787], ["Si", 0.1667, 1.0, 0.4787], ["Si", 0.3333, 0.3333, 0.4787], ["Si", 0.5, 0.6667, 0.4787], ["Si", 0.5, 0.1667, 0.4787], ["Si", 0.6667, 0.5, 0.4787], ["Si", 0.8333, 0.8333, 0.4787], ["Si", 0.6667, 1.0, 0.4787], ["Si", 0.8333, 0.3333, 0.4787], ["Si", 0.0, 0.6667, 0.4787], ["Si", 0.0, 0.1667, 0.4787], ["C", 0.1667, 0.6667, 0.4652], ["C", 0.3333, 0.0, 0.4652], ["C", 0.1667, 0.1667, 0.4652], ["C", 0.3333, 0.5, 0.4652], ["C", 0.5, 0.8333, 0.4652], ["C", 0.5, 0.3333, 0.4652], ["C", 0.6667, 0.6667, 0.4652], ["C", 0.8333, 0.0, 0.4652], ["C", 0.6667, 0.1667, 0.4652], ["C", 0.8333, 0.5, 0.4652], ["C", 0.0, 0.8333, 0.4652], ["C", 0.0, 0.3333, 0.4652], ["Si", 0.1667, 0.6667, 0.4248], ["Si", 0.3333, 0.0, 0.4248], ["Si", 0.1667, 0.1667, 0.4248], ["Si", 0.3333, 0.5, 0.4248], ["Si", 0.5, 0.8333, 0.4248], ["Si", 0.5, 0.3333, 0.4248], ["Si", 0.6667, 0.6667, 0.4248], ["Si", 0.8333, 0.0, 0.4248], ["Si", 0.6667, 0.1667, 0.4248], ["Si", 0.8333, 0.5, 0.4248], ["Si", 0.0, 0.8333, 0.4248], ["Si", 0.0, 0.3333, 0.4248], ["C", 1.0, 0.5, 0.4114], ["C", 0.1667, 0.8333, 0.4114], ["C", 0.0, 0.0, 0.4114], ["C", 0.1667, 0.3333, 0.4114], ["C", 0.3333, 0.6667, 0.4114], ["C", 0.3333, 0.1667, 0.4114], ["C", 0.5, 0.5, 0.4114], ["C", 0.6667, 0.8333, 0.4114], ["C", 0.5, 1.0, 0.4114], ["C", 0.6667, 0.3333, 0.4114], ["C", 0.8333, 0.6667, 0.4114], ["C", 0.8333, 0.1667, 0.4114], ["Si", 1.0, 0.5, 0.3709], ["Si", 0.1667, 0.8333, 0.3709], ["Si", 0.0, 0.0, 0.3709], ["Si", 0.1667, 0.3333, 0.3709], ["Si", 0.3333, 0.6667, 0.3709], ["Si", 0.3333, 0.1667, 0.3709], ["Si", 0.5, 0.5, 0.3709], ["Si", 0.6667, 0.8333, 0.3709], ["Si", 0.5, 1.0, 0.3709], ["Si", 0.6667, 0.3333, 0.3709], ["Si", 0.8333, 0.6667, 0.3709], ["Si", 0.8333, 0.1667, 0.3709], ["C", 0.1667, 0.6667, 0.3574], ["C", 0.3333, 0.0, 0.3574], ["C", 0.1667, 0.1667, 0.3574], ["C", 0.3333, 0.5, 0.3574], ["C", 0.5, 0.8333, 0.3574], ["C", 0.5, 0.3333, 0.3574], ["C", 0.6667, 0.6667, 0.3574], ["C", 0.8333, 0.0, 0.3574], ["C", 0.6667, 0.1667, 0.3574], ["C", 0.8333, 0.5, 0.3574], ["C", 0.0, 0.8333, 0.3574], ["C", 0.0, 0.3333, 0.3574], ["H", 0.1667, 0.6667, 0.3345], ["H", 0.3333, 0.0, 0.3345], ["H", 0.1667, 0.1667, 0.3345], ["H", 0.3333, 0.5, 0.3345], ["H", 0.5, 0.8333, 0.3345], ["H", 0.5, 0.3333, 0.3345], ["H", 0.6667, 0.6667, 0.3345], ["H", 0.8333, 0.0, 0.3345], ["H", 0.6667, 0.1667, 0.3345], ["H", 0.8333, 0.5, 0.3345], ["H", 0.0, 0.8333, 0.3345], ["H", 0.0, 0.3333, 0.3345], ["Si", 0.0005, 0.4973, 0.0003], ["Si", 0.1681, 0.8325, 0.0008], ["Si", 0.001, 0.9969, 0.9991], ["Si", 0.1637, 0.3324, 0.0], ["Si", 0.3354, 0.6647, 0.9988], ["Si", 0.3362, 0.1678, 0.0005], ["Si", 0.499, 0.4949, 0.0005], ["Si", 0.6652, 0.8404, 0.9996], ["Si", 0.5035, 0.0015, 0.001], ["Si", 0.6645, 0.333, 0.0005], ["Si", 0.8351, 0.6672, 0.9995], ["Si", 0.8372, 0.1705, 0.0008], ["C", 0.1685, 0.6652, 0.0125], ["C", 0.3351, 0.0003, 0.0131], ["C", 0.1667, 0.1657, 0.0122], ["C", 0.3334, 0.4983, 0.0126], ["C", 0.4976, 0.8319, 0.014], ["C", 0.5005, 0.3325, 0.0158], ["C", 0.6664, 0.6691, 0.0112], ["C", 0.836, 0.0014, 0.0127], ["C", 0.6692, 0.1686, 0.0135], ["C", 0.8337, 0.4999, 0.0126], ["C", 0.0006, 0.8324, 0.0141], ["C", 0.0013, 0.334, 0.0157], ["Si", 0.1671, 0.666, 0.0535], ["Si", 0.3337, 0.0002, 0.0538], ["Si", 0.1665, 0.1665, 0.0534], ["Si", 0.333, 0.4995, 0.0535], ["Si", 0.499, 0.8325, 0.0539], ["Si", 0.4999, 0.333, 0.0548], ["Si", 0.6665, 0.6673, 0.0531], ["Si", 0.8341, 0.0003, 0.0535], ["Si", 0.6674, 0.1674, 0.0539], ["Si", 0.8333, 0.4998, 0.0535], ["Si", 0.9998, 0.8331, 0.054], ["Si", 0.0002, 0.3334, 0.0547], ["C", 0.1667, 0.5, 0.0672], ["C", 0.3333, 0.8333, 0.0672], ["C", 0.1667, 1.0, 0.0672], ["C", 0.3333, 0.3333, 0.0672], ["C", 0.5, 0.6667, 0.0672], ["C", 0.5, 0.1667, 0.0672], ["C", 0.6667, 0.5, 0.0672], ["C", 0.8333, 0.8333, 0.0672], ["C", 0.6667, 1.0, 0.0672], ["C", 0.8333, 0.3333, 0.0672], ["C", 0.0, 0.6667, 0.0672], ["C", 0.0, 0.1667, 0.0672], ["Si", 0.1667, 0.5, 0.1078], ["Si", 0.3333, 0.8333, 0.1078], ["Si", 0.1667, 1.0, 0.1078], ["Si", 0.3333, 0.3333, 0.1078], ["Si", 0.5, 0.6667, 0.1078], ["Si", 0.5, 0.1667, 0.1078], ["Si", 0.6667, 0.5, 0.1078], ["Si", 0.8333, 0.8333, 0.1078], ["Si", 0.6667, 1.0, 0.1078], ["Si", 0.8333, 0.3333, 0.1078], ["Si", 0.0, 0.6667, 0.1078], ["Si", 0.0, 0.1667, 0.1078], ["C", 0.1667, 0.6667, 0.1213], ["C", 0.3333, 0.0, 0.1213], ["C", 0.1667, 0.1667, 0.1213], ["C", 0.3333, 0.5, 0.1213], ["C", 0.5, 0.8333, 0.1213], ["C", 0.5, 0.3333, 0.1213], ["C", 0.6667, 0.6667, 0.1213], ["C", 0.8333, 0.0, 0.1213], ["C", 0.6667, 0.1667, 0.1213], ["C", 0.8333, 0.5, 0.1213], ["C", 0.0, 0.8333, 0.1213], ["C", 0.0, 0.3333, 0.1213], ["Si", 0.1667, 0.6667, 0.1617], ["Si", 0.3333, 0.0, 0.1617], ["Si", 0.1667, 0.1667, 0.1617], ["Si", 0.3333, 0.5, 0.1617], ["Si", 0.5, 0.8333, 0.1617], ["Si", 0.5, 0.3333, 0.1617], ["Si", 0.6667, 0.6667, 0.1617], ["Si", 0.8333, 0.0, 0.1617], ["Si", 0.6667, 0.1667, 0.1617], ["Si", 0.8333, 0.5, 0.1617], ["Si", 0.0, 0.8333, 0.1617], ["Si", 0.0, 0.3333, 0.1617], ["C", 1.0, 0.5, 0.175], ["C", 0.1667, 0.8333, 0.175], ["C", 0.0, 0.0, 0.175], ["C", 0.1667, 0.3333, 0.175], ["C", 0.3333, 0.6667, 0.175], ["C", 0.3333, 0.1667, 0.175], ["C", 0.5, 0.5, 0.175], ["C", 0.6667, 0.8333, 0.175], ["C", 0.5, 1.0, 0.175], ["C", 0.6667, 0.3333, 0.175], ["C", 0.8333, 0.6667, 0.175], ["C", 0.8333, 0.1667, 0.175], ["Si", 1.0, 0.5, 0.2155], ["Si", 0.1667, 0.8333, 0.2155], ["Si", 0.0, 0.0, 0.2155], ["Si", 0.1667, 0.3333, 0.2155], ["Si", 0.3333, 0.6667, 0.2155], ["Si", 0.3333, 0.1667, 0.2155], ["Si", 0.5, 0.5, 0.2155], ["Si", 0.6667, 0.8333, 0.2155], ["Si", 0.5, 1.0, 0.2155], ["Si", 0.6667, 0.3333, 0.2155], ["Si", 0.8333, 0.6667, 0.2155], ["Si", 0.8333, 0.1667, 0.2155], ["C", 0.1667, 0.6667, 0.229], ["C", 0.3333, 0.0, 0.229], ["C", 0.1667, 0.1667, 0.229], ["C", 0.3333, 0.5, 0.229], ["C", 0.5, 0.8333, 0.229], ["C", 0.5, 0.3333, 0.229], ["C", 0.6667, 0.6667, 0.229], ["C", 0.8333, 0.0, 0.229], ["C", 0.6667, 0.1667, 0.229], ["C", 0.8333, 0.5, 0.229], ["C", 0.0, 0.8333, 0.229], ["C", 0.0, 0.3333, 0.229], ["H", 0.1667, 0.6667, 0.2519], ["H", 0.3333, 0.0, 0.2519], ["H", 0.1667, 0.1667, 0.2519], ["H", 0.3333, 0.5, 0.2519], ["H", 0.5, 0.8333, 0.2519], ["H", 0.5, 0.3333, 0.2519], ["H", 0.6667, 0.6667, 0.2519], ["H", 0.8333, 0.0, 0.2519], ["H", 0.6667, 0.1667, 0.2519], ["H", 0.8333, 0.5, 0.2519], ["H", 0.0, 0.8333, 0.2519], ["H", 0.0, 0.3333, 0.2519], ["B", 0.8195, 0.0317, 0.8426], ["B", 0.9765, 0.6147, 0.7943], ["O", 0.3657, 0.8457, 0.7445], ["O", 0.2521, 0.5857, 0.6721], ["O", 0.7846, 0.8313, 0.9147], ["O", 0.0643, 0.5909, 0.776], ["O", 0.8519, 0.1515, 0.8583], ["O", 0.1874, 0.3779, 0.7012], ["O", 0.3796, 0.5937, 0.8415], ["O", 0.5169, 0.8755, 0.9253], ["B", 0.075, 0.9059, 0.8931], ["B", 0.4975, 0.3272, 0.9632], ["O", 0.8822, 0.8745, 0.7982], ["B", 0.9973, 0.3326, 0.9628], ["O", 0.6282, 0.3644, 0.7609], ["O", 0.0408, 0.807, 0.9146], ["B", 0.8759, 0.1812, 0.8871], ["O", 0.3406, 0.6572, 0.9637], ["O", 0.6304, 0.3078, 0.6207], ["O", 0.2855, 0.3613, 0.8822], ["O", 0.0802, 0.0531, 0.7535], ["B", 0.3403, 0.2941, 0.8656], ["O", 0.8568, 0.0783, 0.9065], ["O", 0.4339, 0.4666, 0.7871], ["O", 0.7109, 0.1089, 0.6811], ["O", 0.6377, 0.1397, 0.7291], ["O", 0.3539, 0.1793, 0.7904], ["B", 0.0316, 0.0402, 0.65], ["O", 0.4118, 0.3475, 0.8404], ["O", 0.6742, 0.8125, 0.6205], ["O", 0.9617, 0.3529, 0.6617], ["B", 0.44, 0.2106, 0.685], ["O", 0.1352, 0.02, 0.6624], ["O", 0.88, 0.3548, 0.764], ["Ge", 0.7057, 0.6813, 0.6985], ["O", 0.826, 0.052, 0.8138], ["O", 0.6293, 0.3321, 0.966], ["B", 0.882, 0.9652, 0.9037], ["O", 0.008, 0.2099, 0.7312], ["O", 0.6989, 0.724, 0.6635], ["O", 0.3072, 0.0276, 0.8312], ["O", 0.2043, 0.3455, 0.6205], ["B", 0.3457, 0.0597, 0.8033], ["O", 0.1697, 0.9144, 0.8725], ["O", 0.0825, 0.9385, 0.7106], ["O", 0.957, 0.0875, 0.6664], ["O", 0.0037, 0.9786, 0.9638], ["B", 0.9736, 0.4311, 0.8752], ["O", 0.5586, 0.8002, 0.7534], ["O", 0.7817, 0.9034, 0.8559], ["B", 0.3037, 0.6846, 0.6505], ["O", 0.5225, 0.0035, 0.9663], ["O", 0.3669, 0.1817, 0.6193], ["O", 0.9162, 0.3197, 0.895], ["B", 0.0202, 0.4682, 0.7604], ["O", 0.7191, 0.7134, 0.7637], ["O", 0.9748, 0.5774, 0.8222], ["Ge", 0.0083, 0.8254, 0.9501], ["O", 0.6463, 0.6396, 0.8813], ["B", 0.6744, 0.7852, 0.7458], ["B", 0.1042, 0.352, 0.725], ["B", 0.3386, 0.4196, 0.6335], ["O", 0.4915, 0.4533, 0.9662], ["O", 0.9078, 0.5113, 0.8703], ["B", 0.3101, 0.907, 0.7618], ["O", 0.324, 0.6511, 0.6226], ["O", 0.3166, 0.162, 0.8741], ["O", 0.0972, 0.4636, 0.8605], ["B", 0.8549, 0.9848, 0.7924], ["Ge", 0.4636, 0.5113, 0.8232], ["O", 0.4893, 0.1815, 0.6607], ["B", 0.8308, 0.7494, 0.782], ["Ge", 0.4532, 0.3318, 0.7695], ["O", 0.533, 0.5578, 0.7127], ["O", 0.8024, 0.678, 0.6218], ["O", 0.3291, 0.8196, 0.6568], ["O", 0.9098, 0.7193, 0.8512], ["O", 0.8669, 0.204, 0.9661], ["O", 0.8602, 0.0386, 0.7655], ["B", 0.4915, 0.8542, 0.7364], ["B", 0.7256, 0.7347, 0.6351], ["O", 0.1604, 0.8315, 0.9659], ["O", 0.0129, 0.9924, 0.8925], ["B", 0.9837, 0.1003, 0.749], ["B", 0.5713, 0.9246, 0.9521], ["B", 0.9307, 0.6028, 0.8478], ["O", 0.6507, 0.6286, 0.8228], ["O", 0.8029, 0.1437, 0.6219], ["B", 0.2567, 0.4635, 0.6787], ["O", 0.2022, 0.8557, 0.6202], ["O", 0.5459, 0.6328, 0.9252], ["B", 0.6379, 0.0562, 0.7062], ["O", 0.1873, 0.9086, 0.7537], ["O", 0.8526, 0.6763, 0.9643], ["Ge", 0.4178, 0.6866, 0.9294], ["O", 0.6533, 0.8726, 0.9654], ["O", 0.8324, 0.4063, 0.7094], ["O", 0.524, 0.3464, 0.6962], ["O", 0.1169, 0.4622, 0.7418], ["B", 0.3333, 0.8933, 0.6325], ["O", 0.9132, 0.5473, 0.6668], ["O", 0.5484, 0.9119, 0.7099], ["O", 0.4659, 0.9829, 0.62], ["B", 0.4764, 0.4121, 0.7152], ["B", 0.6616, 0.7051, 0.9074], ["Ge", 0.2697, 0.5108, 0.8719], ["B", 0.1769, 0.0217, 0.6901], ["B", 0.8554, 0.5235, 0.6938], ["O", 0.8256, 0.622, 0.706], ["B", 0.9532, 0.4667, 0.6505], ["O", 0.291, 0.6155, 0.9021], ["O", 0.7445, 0.8299, 0.7197], ["O", 0.3725, 0.9665, 0.7876], ["Ge", 0.8537, 0.1669, 0.6578], ["Ge", 0.7532, 0.7285, 0.8517], ["O", 0.0023, 0.01, 0.6216], ["B", 0.2669, 0.0377, 0.8584], ["O", 0.8941, 0.6671, 0.7834], ["O", 0.3792, 0.3342, 0.7364], ["O", 0.4699, 0.4823, 0.6195], ["O", 0.3403, 0.4253, 0.6625], ["B", 0.4969, 0.2245, 0.6332], ["O", 0.318, 0.1099, 0.6984], ["O", 0.9946, 0.5099, 0.6228], ["O", 0.3694, 0.196, 0.9658], ["B", 0.1204, 0.9675, 0.7392], ["O", 0.9989, 0.4631, 0.9656], ["O", 0.1264, 0.3309, 0.9654], ["Ge", 0.7386, 0.3184, 0.7407]]}, "definitions": "The barrier for holes is the channel's valence edge less the insulator's, and that for electrons is the insulator's conduction edge less the channel's. By our own rule, the glass's valence edge passes over one filled level for every 20 anions, which in oxides usually puts it 0.2 to 0.7 eV under the highest, and with nitrogen can put it further. Its conduction edge passes over up to as many empty levels that are spread over fewer than ten atoms.", "run_times": ["r²SCAN and HSE06 on the channel's crystal (8 atoms): 8 s on 16 vCPUs (Intel Xeon).", "melt, quench and vibrations of the glass with PET-MAD, 6 runs (130 atoms): 2,185 to 4,788 s each on 4 vCPUs (AMD EPYC, Intel Xeon).", "r²SCAN relaxation of the glass in the DFT code, 6 runs (130 atoms): 280 to 979 s each on 16 vCPUs (AMD EPYC, Intel Xeon).", "levels of the glass in the DFT code, once with HSE06 and twice with dielectric-dependent PBE0, 6 runs (130 atoms): 328 to 1,250 s each on 16 vCPUs (AMD EPYC, Intel Xeon).", "melt and quench of the insulator on the channel with PET-MAD, 10 runs (297 atoms): 1,166 to 2,501 s each on 16 vCPUs (AMD EPYC, Intel Xeon).", "r²SCAN relaxation of the stack in the DFT code, 10 runs (393 atoms): 218 to 578 s each on 16 vCPUs (AMD EPYC, Intel Xeon)."]}